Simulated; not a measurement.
{"film": "amorphous In–Ga–Zn oxide (In:Ga:Zn = 3:1:2)", "defect": "an added O₂ molecule", "series": "O₂ molecules in amorphous In–Ga–Zn oxide (In:Ga:Zn = 3:1:2), from site to site", "method": "Plane-wave PAW DFT in our DFT code, at the one k-point (¼, ¼, ¼) and at the film's own fixed lattice. r²SCAN found the structures, with the middle of a smooth cutoff at 330 eV in the searches and then at 540 eV. HSE06, DD-PBE0 and HISS are single points at those structures, at 510 eV. DD-PBE0 has 1/ε∞ = 0.26 of exact exchange, by the film's calculated ε∞, and HISS is a double range-separated hybrid. An even number of electrons was relaxed without spin, and then tested for a lower magnetic state in r²SCAN, but not in the hybrids. \"HSE06, relaxed\" is no single point, but has each structure converged again in HSE06. At each charge DFT relaxed starting structures about the site. Where a first round of those gave a form of the wanted sort, with an even number of electrons, a learned potential proposed more. The lowest form of that sort was taken, which needn't be the lowest in the cell. Where hops were searched, it then settled, step by step, into any lower minimum that it reaches with its charge kept, either over less than 0.2 eV or, if that minimum is no hop away, by a way no higher than its lowest hop. The film wasn't annealed about it. The two added O stay bonded: as a molecule at 0, a superoxide at −1 and a peroxide at −2. Unlike other even forms, the molecule was relaxed with spin, as a triplet, and has to keep at least 1.4 of its spin of 2 on its own atoms. Two separate added O may lie lower, and so may the charge −4, as two oxide ions. The first starts lay within about 3.5 Å of the chosen O, and were followed wherever they relaxed to. No dispersion correction was added, which would lower a molecule's energy in the film. Its turning and rattling are treated as harmonic vibrations, which is crude in a wide void. A formation energy has the Fermi level at the same method's conduction edge, counts O from ½O₂ at rest, and has Kumagai and Oba's correction for a charge's images. A level (q/q′) is the Fermi level at which those charges' lowest forms tie. Unless they say otherwise, levels are counted from the same method's conduction edge in the perfect cell, with its atoms at rest, so a positive one is in the band. The valence edge is that cell's highest filled level, and a level under it means that the holes would rather be in the band. Two charges' forms may lie at different places, and what is calculated from both then includes the energy of that move. The edges are from a 2×2×2 mesh through Γ. Electrons that spread over more than a quarter of the atoms are the band's, and give no value. Atoms' charges and spins, lengths and harmonic wavenumbers are r²SCAN's, the last with all but the defect's own atoms held. A free energy adds the ideal gases, those atoms' modes and an O₂'s spin states, less the chosen O's three modes for each O of the film that those atoms include or replace, and no other change in the film's vibrations or edges. To see whether the glass itself had relaxed, each of r²SCAN's forms was undone and relaxed, which can miss a gain. A form one hop away wasn't, and may include one. It's the end of a hop that was recorded, and others may end lower. In, Ga and Zn count as bonded to O, F or N within 2.65, 2.35 and 2.5 Å, and to Cl within 0.35 more. Two anions are bonded within 2.1 Å, or 2.3 with Cl. A metal's count of O leaves out an added O₂. Its bond to O is broken or made if it passes that length by 0.15 Å on both sides. Coordinates are in Å from the middle of the defect's anions, or from the O that has most of a lone hole, as are a form's distances to the chosen site and to other forms. The film's change leaves out any atom that is added or taken out, with its bonds.", "film's_making": "The film is modelled by 7 cubic, periodic and stoichiometric cells of 168 atoms, with no surface and no hydrogen of their own. A learned potential cooled each from a melt, at 10 K/ps from 1,900 to 700 K, at no pressure. 1 more of this film's cells was dropped for beginning to crystallise. r²SCAN relaxed the cells to zero pressure, though a cube keeps a shear stress of about 1 GPa, and aged them: it put a vacancy (neutral, and +2) or a proton at each O, or a hydride beside each metal atom, relaxed, undid that and relaxed again, and kept any form that was over 0.04 eV lower with no O–O or metal–metal bond. A wider search can still find lower ones. A sputtered or ALD film isn't made so, and its structure may differ.", "known_errors": "At 30 sites of ten such defects in three compositions, r²SCAN's search was repeated with up to twice the starts and other random shakes. Of their 55 forms, 51 kept their energy within 0.05 eV. The other four differed by 0.3 to 0.5 eV (20 to 35% of r²SCAN's mean gap), two each way, so a search can miss a lower form. In cells four times as large, relaxed again in r²SCAN at the lower cutoff and with no new search, 55 formation energies moved by 0.13 eV, and 39 levels by 0.12 (root mean squares; both about 9% of that gap). Those of charged added O, of two holes and of two trapped electrons moved by up to 0.5. At the same structures, 16 r²SCAN levels differed in VASP by 0.04 eV, and 47 formation energies by 0.08 (root mean squares; 3 and 6% of that gap). From each method's conduction edge, 27 two-electron levels of added O, and of N, F or Cl in an O's place, lay on average 0.60 eV higher in r²SCAN than in the RPA with G₀W₀'s edge, and 0.42 higher in HSE06 (20 and 14% of G₀W₀'s gap). DD-PBE0's and HISS's differed from the RPA's by 2 and 4% of it (root mean squares).", "lab_check": "No energy or level of this defect in an amorphous film was compared with a measurement, so those and their trends with composition are unchecked. We found no sound measured energy of a peroxide of In, Ga or Zn. In crystals, the enthalpies of making Li₂O₂, SrO₂ and BaO₂ from their metals' oxides and O₂ were compared with measured ones, at 298 K and with r²SCAN's harmonic modes. HSE06's were too high by 0.29 eV for each added O (a root mean square; 49% of their size), which misses our bar of 0.2 eV, DD-PBE0's by 49%, HISS's by 41% and r²SCAN's by 27%. HSE06's changes between metals were off by 17% of the measured changes, within our bar of 50%. HSE06's gap of amorphous InGaZnO₄ is 21% under measured ones, and DD-PBE0's and HISS's are 8 to 9% over.", "cell": {"atoms": "In36 Ga12 Zn24 O96", "side_Å": 12.86, "film's_density_g/cm³": 6.19}, "site": "cell 6, site 90, an O that was chosen beside its cell's widest void", "cell's_gap_eV": {"r²SCAN": 1.11, "HSE06": 2.2, "DD-PBE0": 2.98, "HISS": 3.09, "HSE06, relaxed": 2.25}, "calculated_static_permittivity_in_the_correction": 13.9, "charges": [{"charge": "0", "starting_structures": "28, of which 2 shared their charge with a band, or had another spin on the molecule", "it_is": "a triplet O₂ molecule", "bonds": ["O–O at 1.212 Å"], "its_anions": [{"atom": "O", "its_metals_(and_how_many_O_each_has)": "none", "Bader_charge_e": -0.09, "spin": 0.9}, {"atom": "O", "its_metals_(and_how_many_O_each_has)": "none", "Bader_charge_e": -0.04, "spin": 0.93}], "from_the_chosen_site_Å": 2.44, "film's_change": {"furthest_move": "O by 0.18 Å"}, "atoms_within_3.5_Å_xyz": "O -0.39 -0.35 -0.31; O 0.39 0.35 0.31; O 0.54 1.54 -2.05; O 0.36 -2.69 0.65; Zn 2.67 -0.46 1.04; O -1.99 -0.65 2.15; Ga -2.23 1.15 1.64; O -0.85 2.39 1.61; O 1.52 -0.83 2.53; In -0.27 -1.87 2.51; In 2.17 0.25 -2.34; O 2.94 -0.97 -0.83; O -3.03 1.14 -0.01; O -1.83 -0.08 -2.68; Ga -3.03 -0.24 -1.28", "its_own_atoms'_wavenumbers_cm⁻¹": [1534, 202, 185, 146, 112, 60], "formation_energy_eV": {"r²SCAN": 0.37, "HSE06": 0.79, "DD-PBE0": 0.77, "HISS": 0.7, "HSE06, relaxed": 0.77}, "to_add_for_a_free_energy_eV": {"against": "0.2 bar of O₂", "100 °C": 0.61, "250 °C": 0.83}}, {"charge": "−1", "starting_structures": "14, of which 1 shared their charge with a band, or had another spin on the molecule", "it_is": "a superoxide ion", "bonds": ["O–O at 1.319 Å"], "its_anions": [{"atom": "O", "its_metals_(and_how_many_O_each_has)": "Ga at 2.12 Å (4 O), In at 2.59 Å (5 O)", "Bader_charge_e": -0.46, "spin": 0.4}, {"atom": "O", "its_metals_(and_how_many_O_each_has)": "Ga at 2.21 Å (4 O)", "Bader_charge_e": -0.34, "spin": 0.5}], "from_the_chosen_site_Å": 2.71, "film's_change": {"furthest_move": "Ga by 0.22 Å"}, "its_own_atoms'_wavenumbers_cm⁻¹": [1192, 388, 277, 233, 216, 195], "highest_filled_Kohn–Sham_level,_where_it's_over_the_valence_edge_and_lies_at_the_defect,_from_the_conduction_edge_eV": {"r²SCAN": -0.55, "HSE06": -1.71, "DD-PBE0": -2.51, "HISS": -2.77, "HSE06, relaxed": -1.56}, "formation_energy_eV": {"r²SCAN": 0.28, "HSE06": 0.51, "DD-PBE0": 0.16, "HISS": 0.02, "HSE06, relaxed": 0.47}, "of_which_the_images'_correction_in_r²SCAN_eV": 0.08, "to_add_for_a_free_energy_eV": {"against": "0.2 bar of O₂", "100 °C": 0.71}}, {"charge": "−2", "starting_structures": "40", "it_is": "a peroxide ion", "bonds": ["O–O at 1.473 Å"], "its_anions": [{"atom": "O", "its_metals_(and_how_many_O_each_has)": "Ga at 2.01 Å (4 O), In at 2.27 Å (5 O)", "Bader_charge_e": -0.75}, {"atom": "O", "its_metals_(and_how_many_O_each_has)": "Ga at 2.01 Å (4 O), In at 2.42 Å (6 O)", "Bader_charge_e": -0.67}], "from_the_chosen_site_Å": 2.96, "film's_change": {"furthest_move": "Ga by 0.44 Å"}, "atoms_within_3.5_Å_xyz": "O -0.33 -0.39 -0.53; O 0.33 0.39 0.53; Ga -1.12 1.45 1.43; Ga -2.13 0.17 -1.23; In 0.44 -1.31 2.25; O 1.13 -2.39 0.56; O -1.45 -0.29 2.28; In -0.70 -2.62 -0.32; O -2.26 1.61 -0.02; O 1.16 1.99 -2.00; O -2.58 -1.56 -0.57; O -1.20 0.41 -2.88; O 0.05 2.93 1.50; Zn 0.04 -1.10 -3.14; Zn 3.28 0.05 0.98; O 2.31 -0.46 2.53", "its_own_atoms'_wavenumbers_cm⁻¹": [894, 483, 397, 306, 281, 230], "highest_filled_Kohn–Sham_level,_where_it's_over_the_valence_edge_and_lies_at_the_defect,_from_the_conduction_edge_eV": {"r²SCAN": -0.05, "HSE06": -1.12, "DD-PBE0": -1.92, "HISS": -2.11, "HSE06, relaxed": -1.02}, "formation_energy_eV": {"r²SCAN": 0.6, "HSE06": 0.73, "DD-PBE0": 0.04, "HISS": -0.13, "HSE06, relaxed": 0.65}, "of_which_the_images'_correction_in_r²SCAN_eV": 0.39, "to_add_for_a_free_energy_eV": {"against": "0.2 bar of O₂", "100 °C": 0.76}}], "between_the_charges'_forms_in_r²SCAN_Å": {"0 and −1": 0.7, "0 and −2": 0.9, "−1 and −2": 0.3}, "levels_from_the_conduction_edge_eV": {"(0/−2)": {"r²SCAN": 0.11, "HSE06": -0.03, "DD-PBE0": -0.37, "HISS": -0.42, "HSE06, relaxed": -0.06}, "(0/−1)": {"r²SCAN": -0.09, "HSE06": -0.28, "DD-PBE0": -0.61, "HISS": -0.68, "HSE06, relaxed": -0.31}, "(−1/−2)": {"r²SCAN": 0.32, "HSE06": 0.21, "DD-PBE0": -0.12, "HISS": -0.15, "HSE06, relaxed": 0.18}}, "correlation_energy_U,_the_second_electron's_level_less_the_first's_eV": {"r²SCAN": 0.41, "HSE06": 0.49, "DD-PBE0": 0.49, "HISS": 0.54, "HSE06, relaxed": 0.49}, "stablest_of_these_charges_at_the_conduction_edge,_before_any_hop": {"r²SCAN": "−1", "HSE06": "−1", "DD-PBE0": "−2", "HISS": "−2", "HSE06, relaxed": "−1"}, "those_methods_agree_on_it": false, "notes": ["At charge −2, in r²SCAN, the highest filled level lies over the conduction edge or within 0.3 eV of it, so in a larger cell the band may take its electrons."], "note_on_the_runs": "A run of rough relaxations has up to four, with the time of all and the steps of the longest.", "run_times": ["rough r²SCAN relaxations of a search, in our DFT code, 8 runs (168 to 170 atoms): 51 to 3,210 s each on 8 vCPUs (AMD EPYC, Intel Xeon).", "rough r²SCAN relaxations of a search, in our DFT code, 27 runs (168 to 170 atoms): 78 to 1,124 s each on 4 vCPUs (AMD EPYC, Intel Xeon).", "relaxations with a learned potential, and not DFT, 2 runs (170 atoms): 7 s each on one shared H100.", "r²SCAN relaxation and single point, in our DFT code (170 atoms): 688 s on 16 vCPUs (Intel Xeon).", "single points in HSE06, DD-PBE0, HISS, with the search for lower states, in our DFT code, 3 runs (170 atoms): 62 to 243 s each on one H100.", "HSE06 relaxation and single point, in our DFT code, 3 runs (170 atoms): 24 to 83 s each on one H100.", "r²SCAN force constants by finite differences, in our DFT code, 4 runs (168 to 170 atoms): 251 to 1,990 s each on 8 vCPUs (AMD EPYC, Intel Xeon).", "r²SCAN relaxation and single point, in our DFT code, 3 runs (168 to 170 atoms): 220 to 1,187 s each on 8 vCPUs (AMD EPYC, Intel Xeon).", "the molecule O₂ in each method, in our DFT code (2 atoms): 46 s on one H200.", "single points in HSE06, DD-PBE0, HISS, with the search for lower states, in our DFT code (168 atoms): 40 s on one H200.", "HSE06 relaxation and single point, in our DFT code (168 atoms): 32 s on one H200.", "single points in r²SCAN, HSE06, DD-PBE0, HISS, with the search for lower states, in our DFT code (168 atoms): 137 s on one H200.", "single points in HSE06, with the search for lower states, in our DFT code (168 atoms): 41 s on one H200."]}